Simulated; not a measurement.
{"material": "amorphous SiO₂/largely crystalline HfO₂ with an oxide layer of 50% Tm and 50% Zr", "family": "dipole layers between amorphous silica and largely crystalline hafnia", "design": {"dopant": "Tm", "codopant": "Zr", "share": 50}, "added_cations_1e14_per_cm2": {"Tm": 3.63, "Zr": 3.63}, "method": "Learned potentials made this structure. NEP89 quenched the two films, and PET-MAD relaxed them, and then, with every mass set to 25 u, melted the middle of the stack at 5000 K, held it at 3200 K for 4.5 ps, cooled it to 1400 K in 9 ps and then to 100 K, and relaxed it. r²SCAN in our DFT code at 500 eV (PAW, Γ point, dipole correction) then relaxed it for up to 12 steps, towards 0.12 eV/Å. Atoms tagged 0 stayed where the potentials put them, and those tagged 2 moved as one body. The undoped stacks' and crystalline oxides' values were calculated beforehand in our DFT code, with the same PAW files. A threshold shift is the vacuum step of a blank, which is the same stack with a layer of HfO₂, less this stack's. The learned potential is poor for open 4f shells, so it melted Lu in place of Tm, and only the DFT relaxation tells the two apart. There Tm is trivalent, with its 4f electrons held in the core, so their levels are left out of the gap.", "check_against_measurements": "This method missed its check: for six elements, differences between mean shifts were 0.32 V off, where 0.25 was allowed and predicting no change gives 0.44. That supports a large change's direction, and not its size. The other quantities are unchecked. No measured shift was compared for Tm. No measured shift was compared for Zr.", "limits": "There is no silicon channel, gate metal or fixed charge, and the layer was put at the interface by hand. The potentials have no explicit long-range electrostatics. PET-MAD's energies favour large dipoles more than r²SCAN's do, so it probably exaggerates differences between layers. The slab's free faces can set its gap. The melt's height is fixed by an assumed volume for each oxide, which the added thickness mostly repeats.", "note": "This is one small glass. Its step scatters from glass to glass by 0.6 to 1.2 V, depending on the layer, so only the mean of many is a prediction. A state's shares are as our DFT code divides it among the atoms, and another division would give other shares.", "caution": "Some of these results are doubtful; see the notes after them.", "zero_of_the_shifts": "The blank only adds HfO₂ to HfO₂, which should shift nothing, yet its vacuum step lies 0.26 ± 0.05 V from that of the stack with no layer, for an unknown cause. So the zero of these shifts is unsure by about that much, and those from the blank were mostly more negative than the measured ones. This layer's mean shift is negative from the blank and positive from the stack with no layer, so the calculation doesn't show which way it moves a threshold.", "threshold_shift_of_all_cells_V": {"mean": -0.135, "standard_error": 0.071, "cells": 128, "mean_from_the_stack_with_no_layer": 0.13}, "r2SCAN": {"vacuum_step_hafnia_less_silica_eV": -1.45, "slab_gap_eV": 4.171, "highest_filled_state_shares": {"Si": 0.0, "O": 0.96, "Hf": 0.04, "Tm": 0.0, "Zr": 0.0}, "lowest_empty_state_shares": {"Si": 0.0, "O": 0.38, "Hf": 0.6, "Tm": 0.0, "Zr": 0.02}, "threshold_shift_V": 0.599, "largest_force_left_eV_per_angstrom": 0.094, "dopants": {"Tm": {"effective_coordination_number": 5.28, "oxygen_bond_angstrom": 2.208, "share_of_its_oxygens_on_Si": 0.35, "share_of_its_oxygens_on_Hf": 0.7}, "Zr": {"effective_coordination_number": 5.27, "oxygen_bond_angstrom": 2.089, "share_of_its_oxygens_on_Si": 0.58, "share_of_its_oxygens_on_Hf": 0.37}}, "Si_O_Si_bridges": 40, "oxygens_on_one_Si": 16, "O_O_bonds": 0}, "structure_from_the_learned_potentials": {"cell_angstrom": [10.5, 10.5, 29.0], "elements": "Si O Si O O O O O O Si O O O O Si Si O Si O Si O O O O Si O Si Si O O Si O O Si Si Si O O O Si O Si O O O Si Si Si Si O O O O O O O O O O O Si Si O O Si O O Si O O O O O O O Hf Hf O O Hf O O O Hf O O Hf O Hf O O Hf O Hf O O Hf Hf O O Hf O O Hf O O O O Hf Hf Hf O O O O O Hf O Hf O O O O O O O O Hf Hf O O O Hf Hf Hf O O O O O O Hf Hf O Tm Tm O O O O O O O O Tm O Zr Zr O O O Zr Tm O O Zr", "tags": "0001010000110101000111100111100111110110010100100001100100011101111000111121211111212121212121111122121121212222111221222221121112212212122212221111111111111111111111", "positions_angstrom": [[9.522, 5.212, 6.334], [1.116, 10.161, 7.545], [8.882, 2.516, 6.327], [5.625, 0.093, 12.382], [2.77, 6.05, 5.502], [8.624, 2.013, 15.331], [8.828, 3.955, 5.55], [6.67, 3.954, 8.9], [2.35, 8.626, 5.62], [1.227, 9.735, 5.955], [8.208, 4.258, 14.082], [9.144, 2.29, 12.726], [7.623, 1.512, 6.06], [4.061, 8.24, 9.969], [9.323, 7.994, 6.274], [3.438, 4.543, 9.05], [2.025, 3.406, 5.239], [4.542, 7.228, 8.785], [2.175, 1.933, 7.29], [2.688, 9.176, 10.068], [8.82, 0.79, 10.532], [0.699, 1.658, 9.45], [9.412, 10.193, 13.765], [5.944, 7.46, 7.966], [6.15, 8.318, 6.586], [9.042, 6.089, 15.871], [7.749, 5.19, 15.292], [10.387, 7.794, 9.318], [2.829, 0.114, 9.349], [8.635, 5.38, 7.702], [1.447, 2.0, 5.833], [6.798, 9.478, 10.271], [6.076, 2.176, 10.845], [6.292, 9.229, 11.808], [5.562, 1.733, 12.333], [0.985, 5.496, 10.897], [1.71, 0.561, 5.112], [4.197, 3.168, 9.398], [9.608, 7.607, 13.875], [3.375, 7.465, 6.07], [9.518, 6.581, 5.492], [8.134, 2.651, 13.888], [7.717, 8.217, 6.166], [4.497, 5.752, 9.412], [3.365, 7.484, 7.695], [2.111, 4.739, 6.215], [8.531, 8.844, 13.874], [8.258, 4.146, 8.677], [6.875, 0.624, 7.226], [3.033, 4.495, 7.511], [9.944, 7.774, 7.78], [5.29, 8.038, 12.379], [9.01, 3.991, 10.1], [5.924, 9.937, 6.678], [8.842, 2.826, 7.925], [9.348, 8.84, 10.011], [4.935, 7.755, 5.615], [0.576, 4.932, 6.714], [10.242, 9.147, 5.586], [1.384, 8.388, 9.521], [8.261, 10.052, 9.694], [5.75, 2.68, 9.343], [5.98, 1.523, 8.219], [7.653, 8.758, 12.551], [10.178, 7.149, 15.351], [4.039, 2.26, 12.595], [7.52, 8.858, 15.166], [1.67, 0.915, 8.442], [10.326, 1.927, 5.955], [8.086, 10.448, 8.072], [10.38, 6.297, 9.969], [1.38, 9.85, 14.419], [9.156, 8.896, 18.93], [10.203, 6.258, 18.19], [1.41, 4.764, 23.884], [3.179, 2.518, 19.81], [8.415, 6.209, 22.354], [6.401, 9.537, 17.951], [7.025, 7.102, 17.673], [10.212, 7.45, 19.779], [3.005, 3.513, 15.029], [1.213, 6.644, 15.35], [6.658, 2.373, 21.878], [1.944, 2.644, 16.638], [1.403, 2.32, 23.821], [2.562, 9.192, 11.691], [3.158, 3.616, 23.46], [9.071, 1.356, 19.542], [6.66, 3.623, 23.464], [1.561, 6.494, 20.253], [4.913, 10.014, 23.88], [2.73, 5.458, 18.833], [10.157, 7.616, 21.863], [2.854, 8.29, 19.941], [8.531, 6.311, 20.176], [1.348, 1.363, 20.153], [8.316, 2.303, 17.439], [8.12, 8.927, 17.237], [6.663, 10.343, 22.067], [8.416, 10.021, 23.878], [8.373, 5.624, 18.23], [3.163, 5.087, 22.068], [2.608, 7.535, 17.99], [5.019, 7.781, 17.901], [10.159, 10.342, 22.056], [4.765, 1.234, 20.118], [3.158, 2.366, 21.872], [0.167, 2.452, 17.692], [4.913, 0.957, 22.358], [10.163, 8.87, 23.446], [1.41, 0.954, 22.345], [10.152, 2.37, 21.866], [4.101, 4.13, 19.277], [1.066, 9.075, 19.885], [1.57, 3.916, 19.643], [8.411, 2.328, 23.83], [4.913, 6.205, 22.357], [1.333, 0.119, 16.908], [3.164, 8.868, 23.45], [6.673, 7.621, 21.872], [3.166, 7.614, 21.868], [3.165, 10.339, 22.06], [4.907, 4.766, 23.888], [2.209, 4.65, 17.047], [3.224, 5.223, 13.196], [1.412, 7.573, 23.816], [4.348, 6.744, 19.593], [2.994, 5.575, 15.282], [10.299, 2.926, 19.828], [8.422, 7.577, 23.828], [6.662, 5.094, 22.074], [4.425, 9.083, 16.351], [8.411, 0.961, 22.352], [1.412, 6.2, 22.35], [5.069, 0.571, 18.265], [4.906, 2.323, 23.834], [1.014, 2.121, 14.902], [4.918, 7.574, 23.826], [8.412, 4.771, 23.885], [10.162, 5.087, 22.064], [4.445, 6.405, 16.393], [6.668, 8.871, 23.456], [10.158, 3.617, 23.456], [1.414, 10.014, 23.871], [5.511, 7.881, 14.769], [0.096, 0.088, 18.731], [3.366, 1.753, 17.832], [9.013, 0.291, 17.06], [2.14, 4.893, 9.908], [10.097, 8.504, 16.254], [0.748, 4.163, 11.833], [6.501, 1.773, 17.699], [6.588, 6.139, 14.795], [1.545, 6.719, 11.783], [2.274, 8.779, 16.084], [3.369, 7.596, 14.291], [3.364, 7.135, 12.395], [9.999, 2.436, 10.935], [6.592, 2.252, 13.482], [7.617, 4.29, 16.684], [8.68, 3.786, 18.96], [2.286, 3.038, 13.114], [0.776, 10.069, 12.494], [4.188, 9.384, 19.07], [1.206, 1.567, 12.195], [10.409, 0.499, 15.433]]}, "structure_after_r2SCAN": {"cell_angstrom": [10.5, 10.5, 29.0], "elements": "Si O Si O O O O O O Si O O O O Si Si O Si O Si O O O O Si O Si Si O O Si O O Si Si Si O O O Si O Si O O O Si Si Si Si O O O O O O O O O O O Si Si O O Si O O Si O O O O O O O Hf Hf O O Hf O O O Hf O O Hf O Hf O O Hf O Hf O O Hf Hf O O Hf O O Hf O O O O Hf Hf Hf O O O O O Hf O Hf O O O O O O O O Hf Hf O O O Hf Hf Hf O O O O O O Hf Hf O Tm Tm O O O O O O O O Tm O Zr Zr O O O Zr Tm O O Zr", "tags": "0001010000110101000111100111100111110110010100100001100100011101111000111121211111212121212121111122121121212222111221222221121112212212122212221111111111111111111111", "positions_angstrom": [[9.522, 5.212, 6.334], [1.116, 10.161, 7.545], [8.882, 2.516, 6.327], [5.688, 0.335, 12.534], [2.77, 6.05, 5.502], [8.696, 2.534, 15.253], [8.828, 3.955, 5.55], [6.67, 3.954, 8.9], [2.35, 8.626, 5.62], [1.227, 9.735, 5.955], [8.193, 4.712, 13.967], [9.09, 2.65, 12.645], [7.623, 1.512, 6.06], [4.037, 8.245, 9.966], [9.323, 7.994, 6.274], [3.426, 4.547, 9.048], [2.025, 3.406, 5.239], [4.542, 7.228, 8.785], [2.175, 1.933, 7.29], [2.703, 9.247, 10.04], [8.922, 0.876, 10.549], [0.735, 1.647, 9.482], [9.454, 10.652, 13.67], [5.944, 7.46, 7.966], [6.15, 8.318, 6.586], [9.147, 6.559, 15.748], [7.832, 5.672, 15.198], [10.36, 7.885, 9.322], [2.898, 0.149, 9.276], [8.635, 5.38, 7.702], [1.447, 2.0, 5.833], [6.77, 9.753, 10.267], [6.082, 2.254, 10.851], [6.34, 9.524, 11.813], [5.579, 1.978, 12.38], [1.045, 5.637, 10.869], [1.71, 0.561, 5.112], [4.188, 3.173, 9.385], [9.753, 8.101, 13.793], [3.375, 7.465, 6.07], [9.518, 6.581, 5.492], [8.13, 3.097, 13.817], [7.717, 8.217, 6.166], [4.476, 5.76, 9.42], [3.365, 7.484, 7.695], [2.111, 4.739, 6.215], [8.613, 9.288, 13.819], [8.258, 4.146, 8.677], [6.875, 0.624, 7.226], [3.033, 4.495, 7.511], [9.944, 7.774, 7.78], [5.377, 8.306, 12.324], [9.047, 4.083, 10.074], [5.924, 9.937, 6.678], [8.842, 2.826, 7.925], [9.275, 8.89, 9.99], [4.935, 7.755, 5.615], [0.576, 4.932, 6.714], [10.242, 9.147, 5.586], [1.329, 8.55, 9.556], [8.286, 10.173, 9.702], [5.741, 2.692, 9.334], [5.98, 1.523, 8.219], [7.727, 9.086, 12.517], [10.279, 7.649, 15.298], [4.062, 2.504, 12.627], [7.611, 9.336, 15.105], [1.67, 0.915, 8.442], [10.326, 1.927, 5.955], [8.086, 10.448, 8.072], [10.396, 6.402, 9.983], [1.444, 10.325, 14.322], [9.245, 9.55, 18.83], [10.254, 6.902, 18.102], [1.484, 5.5, 23.8], [3.244, 3.199, 19.737], [8.489, 6.946, 22.27], [6.456, 10.164, 17.841], [7.104, 7.719, 17.567], [10.281, 8.111, 19.688], [3.119, 3.899, 15.022], [1.31, 7.15, 15.319], [6.732, 3.11, 21.794], [2.017, 3.096, 16.561], [1.477, 3.057, 23.737], [2.631, 9.377, 11.657], [3.233, 4.353, 23.376], [9.163, 1.999, 19.461], [6.734, 4.36, 23.38], [1.636, 7.169, 20.162], [4.987, 10.751, 23.796], [2.783, 6.096, 18.708], [10.231, 8.352, 21.779], [2.929, 8.942, 19.84], [8.594, 6.991, 20.081], [1.432, 2.043, 20.076], [8.433, 2.914, 17.368], [8.181, 9.56, 17.163], [6.737, 11.08, 21.983], [8.49, 10.758, 23.794], [8.438, 6.243, 18.159], [3.237, 5.824, 21.984], [2.657, 8.164, 17.904], [5.106, 8.389, 17.815], [10.234, 11.079, 21.973], [4.849, 1.918, 20.087], [3.232, 3.103, 21.788], [0.251, 3.054, 17.653], [4.987, 1.694, 22.274], [10.237, 9.606, 23.362], [1.485, 1.691, 22.262], [10.226, 3.106, 21.782], [4.171, 4.789, 19.153], [1.151, 9.734, 19.789], [1.645, 4.601, 19.596], [8.485, 3.064, 23.746], [4.987, 6.942, 22.273], [1.442, 0.774, 16.752], [3.238, 9.605, 23.366], [6.747, 8.358, 21.788], [3.24, 8.351, 21.784], [3.239, 11.076, 21.976], [4.981, 5.503, 23.804], [2.245, 5.138, 16.978], [3.314, 5.539, 13.195], [1.486, 8.31, 23.732], [4.402, 7.401, 19.516], [3.09, 5.995, 15.261], [10.388, 3.592, 19.742], [8.497, 8.314, 23.745], [6.736, 5.83, 21.991], [4.506, 9.548, 16.194], [8.485, 1.698, 22.268], [1.486, 6.937, 22.266], [5.174, 1.234, 18.267], [4.98, 3.06, 23.75], [1.031, 2.667, 14.796], [4.992, 8.31, 23.743], [8.486, 5.508, 23.801], [10.236, 5.824, 21.98], [4.477, 6.88, 16.41], [6.742, 9.608, 23.372], [10.232, 4.354, 23.372], [1.488, 10.751, 23.787], [5.579, 8.357, 14.675], [0.201, 0.746, 18.632], [3.467, 2.34, 17.806], [9.139, 0.877, 16.954], [2.094, 4.877, 9.862], [10.164, 9.03, 16.165], [0.773, 4.39, 11.89], [6.637, 2.372, 17.668], [6.652, 6.618, 14.748], [1.714, 6.88, 11.627], [2.366, 9.279, 15.962], [3.447, 7.956, 14.213], [3.479, 7.375, 12.332], [10.061, 2.583, 10.933], [6.595, 2.623, 13.48], [7.705, 4.827, 16.611], [8.769, 4.425, 18.888], [2.31, 3.348, 13.129], [0.824, 10.304, 12.391], [4.259, 10.028, 18.944], [1.219, 1.832, 12.203], [10.455, 1.019, 15.276]]}, "notes_on_the_results": {"known_limit": "Where our DFT code holds a lanthanide's 4f shell in the core, it uses pslibrary's PAW files with an added f projector. That projector was set by agreement with VASP, so a repeat in VASP isn't wholly independent. "}, "run_times": ["melt and quench of 2 cells with the learned potential PET-MAD, 64 runs (166 atoms): 2,627 to 6,850 s each on 4 vCPUs (AMD EPYC, Intel Xeon).", "r²SCAN relaxation in our DFT code, 128 runs (166 atoms): 137 to 1,995 s each on 16 vCPUs (AMD EPYC, Intel Xeon).", "HSE06 single point in our DFT code, 4 runs (166 atoms): 693 to 1,357 s each on 16 vCPUs (AMD EPYC, Intel Xeon)."]}